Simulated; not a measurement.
{"formula": "AcNbON2", "space_group": "P4mm", "property": "effective masses", "method": {"name": "r²SCAN without spin–orbit coupling or phonons, as the bare bands' conductivity masses, averaged over each edge's carriers at 300 K", "program": "The DFT code and BoltzTraP2 26.3.1"}, "notes": ["A carrier's mass is the harmonic mean over directions.", "The distance to the next band is the least at one k-point, among the states within 0.1 eV of the edge.", "Values are capped at 50 mₑ. A heavier mass is only rough, and the interpolation's noise can make it far too light."], "caution": "Some of these results are doubtful; see the notes after them.", "structure": {"cell": {"a": 4.1, "c": 4.166}, "sites": [["Ac", "1a", 0, 0, 0], ["Nb", "1b", 0.5, 0.5, 0.4677], ["O", "1b", 0.5, 0.5, 0.9291], ["N", "2c", 0.5, 0, 0.4072]], "relaxed_in": "r²SCAN", "starting_structure": "a calculated one from the Alexandria database"}, "values": {"electron_mass_mₑ": 0.2, "electron_masses_by_direction_mₑ": {"in the ab plane": 0.13, "along c": 5.8}, "electron_density_of_states_mass_mₑ": 0.45, "effective_density_of_conduction_states_at_300_K_per_cm3": 7.4e+18, "conduction_bottom_at": "Γ", "distance_to_the_next_conduction_band_eV": 1.14, "hole_mass_mₑ": 0.99, "hole_masses_by_direction_mₑ": {"in the ab plane": 0.66, "along c": "over 50"}, "hole_density_of_states_mass_mₑ": 2.6, "effective_density_of_valence_states_at_300_K_per_cm3": 1.1e+20, "valence_top_at": "A", "distance_to_the_next_valence_band_eV": 1.07}, "ground_state": {"method": "r²SCAN", "program": "dft", "energy_above_hull_meV_per_atom": 0, "magnetic_order": "none"}, "notes_on_the_results": {"notes": ["Holes, whose edge lies at A: 0.66 mₑ in the ab plane and 240 along c, with a harmonic mean of 0.99. Their density-of-states mass, with all bands and valleys, is 2.64 mₑ. At the edge's own wavevector, the next band lies 1.16 eV lower. Among the states within 0.1 eV of the edge, that vertical distance falls to about 1.07 eV.", "The gap of these bands, 0.26 eV, is well under HSE06's with spin–orbit coupling, 0.69, so a light band's mass is probably too light.", "The remaining notes are on the crystal's structure and ground state.", "In r²SCAN, a gap as narrow as this crystal's is often half the real one, or less."], "on_the_method": {"known_error": "These bands' gap is far from HSE06's, which our tests don't cover, and a light band's mass can then be off by a factor of two or more."}}, "run_times": {"this_property": ["r²SCAN single point with band energies, 6 runs (5 atoms, 320 k-points): from 10 s (bands at 80 k-points) to 27 s (bands at 320 k-points) on 4 vCPUs (Intel Xeon), summing to 2.0 min.", "BoltzTraP2, band interpolation and Boltzmann transport (5 atoms, 3 bands, 693 irreducible k-points): 32 s on 4 vCPUs (AMD EPYC).", "Together these used 10 vCPU-minutes."]}}